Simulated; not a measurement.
{"formula": "Y6IrSe3S2", "space_group": "C2/m", "property": "Bader charges", "method": {"name": "r²SCAN, with Bader's analysis of the density", "program": "our DFT code", "known_error": "In our tests on over 100 crystals, our DFT code's and VASP's mean charges of an element differed by 0.01 e in the median, and by about 0.3 e at most, in perchlorates, where our DFT code's match a calculation with all the electrons."}, "notes": ["Sites are numbered by element in the order of the structure's list, and are given only where an element's atoms differ by 0.05 e or more.", "A Bader charge is not an oxidation state: in a salt it's usually smaller, and in an alloy it also counts how the atoms share the space.", "Our own script averages the atoms' charges, and gives any maximum of the density on a bond between two like atoms of a non-metal or metalloid to those atoms.", "Electrons between the atoms, as in an electride, count as an atom's unless the density has a maximum there.", "The values leave out spin–orbit coupling."], "values": {"mean_charges_e": {"Y": 1.75, "Ir": -2.55, "Se": -1.53, "S": -1.68}, "charges_of_unlike_sites_e": {"Y1": 1.76, "Y2": 1.77, "Y3": 1.72}, "mean_basin_volumes_Å3": {"Y": 15.6, "Ir": 34.6, "Se": 32.0, "S": 27.8}}, "structure": {"cell": {"a": 17.768, "b": 3.979, "c": 8.154, "beta": 103.82}, "sites": [["Y", "4i", 0.1608, 0, 0.0907], ["Y", "4i", 0.1694, 0, 0.5712], ["Y", "4i", 0.4978, 0, 0.7706], ["Ir", "2a", 0, 0, 0], ["Se", "2c", 0, 0, 0.5], ["Se", "4i", 0.3293, 0, 0.1707], ["S", "4i", 0.3303, 0, 0.6623]], "relaxed_in": "r²SCAN", "starting_structure": "a calculated one from the Alexandria database"}, "ground_state": {"method": "r²SCAN", "program": "our DFT code", "energy_above_hull_meV_per_atom": 18, "magnetic_order": "none"}, "run_times": {"this_property": ["Our DFT code, r²SCAN single point with Bader charges (12 atoms, 405 k-points): 24 s on 16 vCPUs (AMD EPYC)."]}}